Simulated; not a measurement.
{"material": "amorphous Si₆₁Sr₂₀Al₁₉ oxide", "nominal_atomic_percent": {"Al": 7.02, "O": 63.03, "Si": 22.55, "Sr": 7.39}, "how_its_cells_were_made": "The learned potential PET-MAD-S 1.6 cooled 6 melts of about 101 atoms (starting temperature 3800 to 4500 K) at 84 to 98 K/ps, with its pressure corrected to DFT's, to 45% of their starting temperature, and then to 300 K in a few ps. VASP, in r²SCAN+rVV10 without spin, then relaxed each glass's atoms and volume at 0 K. Springs kept the hot anions from pairing. So fast a quench leaves more disorder than a real glass has, and the composition may really crystallise or unmix.", "cell": "Number 5 of 6. One cell's values scatter about the glass's.", "atoms_in_the_cell": {"Al": 8, "O": 65, "Si": 23, "Sr": 7}, "structure": {"method": "A learned potential's quench, last relaxed in r²SCAN+rVV10 by our DFT code.", "cubic_cell_side_angstrom": 11.422, "positions_angstrom": {"Al": [[6.76, 0.17, 5.13], [3.02, 8.93, 5.2], [9.04, 3.43, 2.91], [5.46, 6.92, 9.64], [0.1, 10.58, 2.93], [8.24, 11.12, 9.85], [8.17, 7.2, 1.66], [2.75, 5.47, 0.83]], "O": [[11.4, 1.0, 8.55], [11.23, 9.77, 4.42], [0.5, 0.81, 3.24], [4.88, 6.46, 6.16], [9.59, 6.46, 0.95], [8.55, 11.38, 5.06], [7.29, 1.94, 5.61], [9.49, 2.24, 4.03], [8.34, 8.71, 0.58], [6.66, 6.55, 1.27], [7.89, 4.51, 3.76], [4.52, 10.26, 2.1], [10.87, 5.12, 7.63], [1.52, 8.51, 6.01], [10.07, 10.03, 2.03], [6.8, 2.37, 10.64], [5.83, 0.82, 1.06], [6.54, 8.43, 7.01], [10.68, 5.18, 10.3], [8.8, 11.32, 0.07], [2.84, 0.79, 2.13], [2.66, 7.04, 0.09], [7.33, 10.41, 2.18], [3.6, 4.88, 4.45], [2.16, 3.86, 6.36], [10.46, 9.04, 6.74], [5.87, 0.67, 3.64], [1.57, 9.94, 1.99], [6.05, 11.16, 6.82], [2.41, 1.5, 7.4], [10.4, 4.29, 2.32], [6.43, 8.26, 10.19], [0.99, 3.58, 9.26], [8.2, 4.53, 11.03], [2.89, 10.34, 4.18], [2.22, 5.95, 9.09], [2.58, 2.49, 4.12], [3.57, 7.58, 4.21], [9.86, 3.04, 8.97], [9.85, 1.85, 6.57], [3.95, 7.86, 9.33], [4.16, 9.37, 6.48], [6.49, 11.32, 9.97], [5.12, 5.67, 10.78], [2.09, 11.12, 9.18], [3.49, 3.61, 8.6], [8.28, 2.66, 1.53], [4.36, 1.2, 10.26], [1.2, 5.58, 1.66], [1.29, 2.96, 1.92], [8.69, 9.49, 9.47], [5.81, 5.96, 3.86], [6.3, 6.16, 8.3], [4.17, 5.45, 1.8], [8.23, 7.17, 3.42], [8.67, 0.82, 8.62], [1.21, 8.24, 9.82], [6.12, 3.97, 1.18], [4.62, 2.7, 6.41], [6.37, 9.79, 4.8], [8.75, 6.93, 10.01], [0.93, 10.97, 6.6], [7.51, 6.34, 5.8], [0.96, 4.53, 4.04], [2.69, 4.17, 11.06]], "Si": [[9.3, 5.71, 10.96], [5.81, 1.07, 10.89], [2.27, 3.98, 4.77], [2.39, 4.39, 9.5], [8.67, 10.27, 1.24], [5.51, 5.48, 0.91], [5.72, 9.64, 6.26], [10.93, 4.26, 8.93], [8.88, 1.54, 5.3], [4.4, 6.3, 4.61], [2.53, 7.36, 9.93], [0.31, 9.61, 5.95], [2.98, 10.59, 2.6], [7.41, 5.97, 4.19], [8.01, 8.34, 10.31], [7.41, 3.35, 0.4], [6.31, 6.8, 6.85], [0.54, 4.36, 2.46], [9.97, 1.64, 8.16], [1.36, 0.37, 7.93], [3.22, 2.88, 7.15], [1.75, 1.74, 2.93], [5.87, 11.19, 2.29]], "Sr": [[6.42, 2.08, 7.93], [5.54, 3.12, 4.02], [2.12, 1.59, 10.87], [4.32, 10.3, 8.98], [0.11, 7.29, 7.89], [8.8, 9.0, 5.05], [0.46, 7.91, 0.77]]}}, "density": {"method": "The volume that VASP's r²SCAN+rVV10 gave after the learned potential's quench.", "known_error": "It was 4% from the measured density (root mean square) in 45 oxide glasses and dense films.", "g_per_cm3": 2.8}, "thermal_conductivity": {"method": "Calculated by the harmonic theory of Allen and Feldman, in r²SCAN+rVV10 without spin, by our plane-wave PAW DFT code. That relaxed the cell's atoms again at its volume, to 0.003 eV/Å, and found its force constants by perturbation theory, at 500 eV and Γ. They were interpolated to 4×4×4 wavevectors, with the long-ranged forces of the Born charges. A mode's diffusivity sums its couplings to the others by the heat flux, and we gave that sum's delta function a Gaussian's standard deviation of 1.4 meV, which is four spacings of the lower half of the modes. The modes have Bose–Einstein statistics, and the structure is frozen at every temperature. Anharmonicity, the long free paths of sound waves, any electrons' heat and a film's interfaces are left out.", "known_error": "It usually reads low, and it failed its check on films. For about 55 bulk oxide glasses at room temperature, it gave a median 0.8 of the measured value, and 0.65 to 1.1 for eight in ten. About a quarter of those were measured as diffusivities, which we multiplied by our own heat capacities. For 19 oxide and nitride films the median was 0.8 too, but that range was 0.5 to 1.6, and it predicted the changes between one laboratory's films no better than assuming none. In–Zn and In–Ga–Zn oxides read 0.45 to 0.75, and no oxide of Hf or Zr could be checked. Other temperatures are nearly unchecked, and the cold values can be much lower still, as Si₃N₄'s was at 100 K.", "cautions": ["Some of these results are doubtful; see the notes after them."], "at_300_k_w_per_m_k": 0.746, "along_x_y_and_z_at_300_k_w_per_m_k": [0.813, 0.763, 0.662], "by_temperature_w_per_m_k": {"100 K": 0.386, "150 K": 0.524, "200 K": 0.621, "250 K": 0.692, "300 K": 0.746, "400 K": 0.82, "500 K": 0.866, "600 K": 0.896}, "notes_on_the_results": {"cautions": ["In this cell, some interpolated modes away from Γ are imaginary, and are left out."]}}, "dielectric_response": {"method": "Perturbation theory in r²SCAN+rVV10 by our DFT code, on a shifted 2×2×2 mesh, with the ions' part from the harmonic modes at Γ. One soft mode can dominate that part in a cell.", "known_error": "These weren't themselves checked against measurements. In 356 oxide cells both constants were a median 2% above those of a method in VASP, whose static constant erred by about 25% against measured oxides. That one was 1.6 to 1.8 times too high for five of nine films with much La or Zr, and only 0.4 to 0.6 of the four highest measured constants, those of Nb₂O₅, SrTa₂O₆, LaLuO₃ and a bismuth borate.", "electronic_dielectric_constant": 2.38, "static_dielectric_constant": 6.92, "mean_born_charges_e": {"Al": 2.62, "O": -1.67, "Si": 3.07, "Sr": 2.41}}, "run_times": ["r²SCAN+rVV10 relaxation, perturbation theory with a field and Allen–Feldman sums in our DFT code (103 atoms): 579 s on 16 vCPUs (AMD EPYC)."]}